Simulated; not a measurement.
{"formula": "AuGeTe4", "space_group": "C2/m", "property": "Mössbauer parameters", "of": {"nucleus": "197Au"}, "method": {"name": "r²SCAN+rVV10", "program": "dft", "known_error": "Those of linear gold(I) were 11 to 38% too small, and those of square-planar gold(III) up to 1.9 mm/s off, most of all where the measured one is near zero."}, "notes": ["Spin–orbit coupling is left out, which can move the gradients at and beside Au and Te. In our tests it moved some heavy elements' by next to nothing, and Bi's in Bi₂Se₃ by over half."], "structure": {"cell": {"a": 12.909, "b": 4.185, "c": 7.119, "beta": 124.32}, "sites": [["Au", "2a", 0, 0, 0], ["Ge", "2d", 0, 0.5, 0.5], ["Te", "4i", 0.1421, 0, 0.8226], ["Te", "4i", 0.3492, 0, 0.6801]], "relaxed_in": "r²SCAN+rVV10", "starting_structure": "a calculated one from the Alexandria database"}, "values": {"sites": {"Au": {"isomer_shift_mm_per_s": null, "quadrupole_splitting_mm_per_s": -0.68, "Vzz_1e21_V_per_m2": -6.35, "asymmetry": 0.14, "Vzz_axis": "towards a neighbouring Te"}}}, "ground_state": {"method": "r²SCAN+rVV10", "program": "dft", "energy_above_hull_meV_per_atom": 48, "magnetic_order": "none"}, "notes_on_the_results": {"notes": ["The parameters are for atoms at rest. Velocities are for the γ ray of 77.3 keV. The splitting has the sign of eQVzz, for the ground level's tabulated quadrupole moment Q of +547 mb (Stone, IAEA, INDC(NDS)-0833, 2021).", "At Au the isomer shift comes out as +1.38 mm/s.", "By Löwdin's projections in the DFT code, Au's d orbitals hold 9.59 electrons, and dxy + dx²−y² − (dxz + dyz)/2 − dz² is +0.06, with z along the axis of Vzz. These counts move charge from anions to cations, so they compare only between sites with like neighbours, and to about 0.03 electron. A positive imbalance makes Vzz more positive, but uneven p orbitals, which aren't counted, often outweigh it.", "The isomer shift is against a source in Pt, from the density at the nucleus by a straight line that is fitted to the measured shifts of 12 sites. It misses those by nearly a fifth of their range, so the shift isn't given as a value."]}, "run_times": {"this_property": ["r²SCAN+rVV10 single point with electric field gradients (6 atoms, 2,560 k-points): 36 s on 16 vCPUs (Intel Xeon).", "r²SCAN+rVV10 single point with electric field gradients on a coarser k-mesh as a check (6 atoms, 1,215 k-points): 79 s on 4 vCPUs (Intel Xeon).", "r²SCAN+rVV10 single point (6 atoms, 540 k-points): 15 s on 16 vCPUs (Intel Xeon).", "Together these used 19 vCPU-minutes."]}}